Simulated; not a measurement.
{"material": "amorphous SiO₂/largely crystalline HfO₂ with an oxide layer of 75% Li and 25% Eu", "family": "dipole layers between amorphous silica and largely crystalline hafnia", "design": {"dopant": "Li", "codopant": "Eu", "share": 25}, "added_cations_1e14_per_cm2": {"Eu": 1.81, "Li": 5.44}, "method": "Learned potentials made this structure. NEP89 quenched the two films, and PET-MAD relaxed them, and then, with every mass set to 25 u, melted the middle of the stack at 5000 K, held it at 3200 K for 4.5 ps, cooled it to 1400 K in 9 ps and then to 100 K, and relaxed it. r²SCAN in VASP at 420 eV (PAW, Γ point, dipole correction) then relaxed it for up to 12 steps, towards 0.12 eV/Å. Atoms tagged 0 stayed where the potentials put them, and those tagged 2 moved as one body. A threshold shift is the vacuum step of a blank, which is the same stack with a layer of HfO₂, less this stack's. The learned potential is poor for open 4f shells, so it melted Y in place of Eu, and only the DFT relaxation tells the two apart. There Eu is trivalent, with its 4f electrons held in the core, so their levels are left out of the gap. Our DFT code has no PAW file of Eu, Gd or Yb with 4f in the core, so VASP calculated these cells. The undoped ones are our DFT code's.", "check_against_measurements": "This method missed its check: for six elements, differences between mean shifts were 0.32 V off, where 0.25 was allowed and predicting no change gives 0.44. That supports a large change's direction, and not its size. The other quantities are unchecked. No measured shift was compared for Eu. No measured shift was compared for Li.", "limits": "There is no silicon channel, gate metal or fixed charge, and the layer was put at the interface by hand. The potentials have no explicit long-range electrostatics. PET-MAD's energies favour large dipoles more than r²SCAN's do, so it probably exaggerates differences between layers. The slab's free faces can set its gap. The melt's height is fixed by an assumed volume for each oxide, which the added thickness mostly repeats.", "note": "This is one small glass. Its step scatters from glass to glass by 0.6 to 1.2 V, depending on the layer, so only the mean of many is a prediction. A state's shares are of its weight inside VASP's PAW spheres, and another division would give other shares.", "zero_of_the_shifts": "The blank only adds HfO₂ to HfO₂, which should shift nothing, yet its vacuum step lies 0.26 ± 0.05 V from that of the stack with no layer, for an unknown cause. So the zero of these shifts is unsure by about that much, and those from the blank were mostly more negative than the measured ones.", "threshold_shift_of_all_cells_V": {"mean": -0.708, "standard_error": 0.075, "cells": 128, "mean_from_the_stack_with_no_layer": -0.443}, "r2SCAN": {"vacuum_step_hafnia_less_silica_eV": -1.582, "slab_gap_eV": 4.356, "highest_filled_state_shares": {"O": 0.93, "Si": 0.0, "Hf": 0.05, "Li": 0.0, "Eu": 0.01}, "lowest_empty_state_shares": {"O": 0.14, "Si": 0.0, "Hf": 0.86, "Li": 0.0, "Eu": 0.0}, "threshold_shift_V": 0.154, "largest_force_left_eV_per_angstrom": 0.099, "dopants": {"Eu": {"effective_coordination_number": 4.4, "oxygen_bond_angstrom": 2.239, "share_of_its_oxygens_on_Si": 0.9, "share_of_its_oxygens_on_Hf": 0.3}, "Li": {"effective_coordination_number": 2.81, "oxygen_bond_angstrom": 1.949, "share_of_its_oxygens_on_Si": 0.73, "share_of_its_oxygens_on_Hf": 0.4}}, "Si_O_Si_bridges": 38, "oxygens_on_one_Si": 20, "O_O_bonds": 0}, "structure_from_the_learned_potentials": {"cell_angstrom": [10.5, 10.5, 28.0], "elements": "O Si Si Si O O O Si O O O Si Si O Si O Si Si Si O Si O O Si O O O Si Si O O O O O Si O O Si O O Si O O O O Si O O Si O O O O Si O Si O O O Si Si O O Si O O O O O O O O O O O O O O O Hf O O O Hf O O O Hf O O Hf O Hf O O O O Hf O O O Hf O O Hf O O Hf Hf Hf O O O Hf O Hf O O O O O Hf Hf Hf Hf O O O Hf Hf O O Hf O O O Hf Hf Hf O Hf O O O O Li Eu Li Eu O O O Li Li Li O Li O", "tags": "00111100000110111001000110100110001110100111110011010100111110001101111012212111111212121221211121122221122121122121221212122111122212221121222111111111111111", "positions_angstrom": [[3.377, 3.662, 5.87], [4.443, 4.417, 6.854], [7.274, 6.699, 8.981], [3.109, 8.5, 15.817], [8.414, 6.185, 15.327], [2.657, 4.987, 15.102], [4.053, 10.207, 8.319], [3.452, 9.07, 7.316], [10.32, 10.194, 5.684], [0.429, 7.787, 6.967], [9.6, 4.135, 7.182], [4.901, 7.326, 13.501], [3.644, 0.639, 9.494], [0.727, 4.237, 5.226], [9.037, 2.669, 12.981], [4.556, 1.925, 10.03], [0.243, 8.102, 11.282], [1.226, 7.245, 8.315], [0.24, 4.218, 8.3], [8.244, 4.082, 12.939], [5.361, 7.169, 6.798], [0.87, 9.965, 8.139], [9.397, 2.346, 5.193], [8.278, 9.326, 10.118], [0.446, 1.317, 10.124], [4.699, 8.564, 6.412], [2.306, 9.878, 15.604], [9.644, 3.925, 5.595], [10.428, 0.563, 8.814], [1.332, 9.036, 12.074], [8.982, 10.449, 9.202], [4.219, 6.012, 6.731], [7.773, 5.666, 7.826], [6.551, 6.678, 5.806], [2.43, 10.228, 12.077], [9.45, 2.285, 14.527], [10.102, 3.913, 9.714], [0.819, 9.331, 6.638], [10.399, 6.687, 11.919], [2.749, 7.837, 8.153], [1.814, 3.294, 6.073], [8.238, 7.976, 9.213], [5.214, 0.772, 15.363], [4.414, 5.786, 13.121], [10.027, 1.53, 17.068], [4.038, 4.634, 14.255], [6.019, 4.172, 6.461], [0.948, 5.666, 8.412], [1.075, 2.336, 11.214], [2.613, 1.631, 8.741], [9.992, 1.498, 7.56], [9.352, 9.014, 11.345], [1.41, 1.772, 5.662], [3.336, 2.95, 9.384], [2.364, 9.515, 6.188], [7.235, 5.285, 6.316], [6.747, 6.701, 17.014], [3.192, 10.132, 10.634], [0.695, 7.864, 9.731], [10.452, 2.491, 15.754], [7.382, 7.416, 15.586], [4.112, 3.984, 8.379], [5.928, 7.349, 8.326], [10.37, 1.303, 5.979], [7.188, 5.9, 10.376], [1.775, 1.252, 12.246], [1.483, 3.366, 7.671], [2.152, 7.447, 16.581], [6.97, 9.922, 10.812], [6.316, 7.387, 14.368], [2.259, 3.346, 10.575], [8.346, 4.826, 5.2], [10.323, 9.476, 17.127], [3.441, 5.254, 20.99], [10.44, 0.003, 20.987], [8.678, 1.29, 19.164], [6.94, 7.781, 20.799], [5.342, 3.912, 18.962], [3.97, 3.185, 13.617], [3.303, 7.598, 18.62], [7.059, 1.352, 17.102], [1.482, 1.361, 19.096], [1.84, 9.144, 18.627], [10.441, 3.78, 22.375], [8.793, 8.972, 18.992], [8.689, 2.486, 22.747], [8.846, 3.883, 18.782], [1.69, 1.117, 21.269], [3.333, 0.953, 17.467], [5.19, 7.739, 22.755], [3.441, 3.779, 22.372], [8.256, 1.475, 12.31], [5.192, 1.116, 21.269], [3.537, 5.772, 17.666], [1.621, 6.611, 19.19], [7.15, 3.99, 16.988], [3.439, 2.528, 20.786], [8.469, 10.33, 17.534], [5.254, 1.377, 19.07], [1.694, 4.926, 22.806], [3.44, 0.001, 20.984], [8.69, 6.372, 21.286], [1.69, 2.486, 22.74], [5.415, 4.816, 15.157], [1.727, 5.392, 16.806], [8.691, 10.183, 22.803], [10.441, 5.256, 20.994], [7.025, 7.799, 18.784], [10.44, 9.036, 22.382], [1.429, 0.203, 17.288], [5.213, 6.918, 19.179], [5.191, 2.485, 22.741], [10.433, 2.531, 20.788], [8.735, 5.329, 17.234], [5.191, 4.925, 22.805], [0.075, 7.977, 18.582], [10.432, 7.783, 20.8], [8.688, 7.74, 22.761], [3.766, 7.891, 14.505], [6.939, 2.529, 20.787], [10.454, 6.421, 17.225], [8.69, 1.119, 21.272], [7.047, 2.692, 18.662], [5.193, 6.368, 21.283], [6.942, 3.778, 22.374], [7.901, 8.87, 16.019], [4.231, 8.787, 17.031], [1.723, 3.817, 18.269], [5.204, 0.233, 17.213], [3.441, 9.034, 22.378], [6.943, 5.254, 20.991], [1.692, 10.181, 22.8], [10.499, 2.786, 18.748], [5.19, 10.181, 22.801], [1.688, 7.74, 22.753], [8.692, 4.927, 22.807], [5.295, 4.943, 17.19], [3.561, 2.672, 18.578], [6.941, 9.034, 22.381], [4.267, 3.223, 16.805], [1.691, 6.369, 21.283], [6.942, 0.001, 20.987], [3.438, 7.779, 20.798], [8.605, 6.474, 19.005], [6.554, 9.583, 18.168], [6.134, 2.474, 15.647], [3.335, 1.367, 14.539], [5.203, 9.563, 11.554], [9.166, 5.125, 11.242], [3.609, 10.242, 13.12], [10.342, 3.995, 16.414], [5.169, 7.903, 12.069], [7.015, 1.306, 10.932], [7.217, 5.068, 14.233], [5.465, 6.295, 11.224], [1.429, 1.907, 15.611], [8.178, 10.161, 12.517], [10.46, 3.092, 12.154]]}, "structure_after_r2SCAN": {"cell_angstrom": [10.5, 10.5, 28.0], "elements": "O Si Si Si O O O Si O O O Si Si O Si O Si Si Si O Si O O Si O O O Si Si O O O O O Si O O Si O O Si O O O O Si O O Si O O O O Si O Si O O O Si Si O O Si O O O O O O O O O O O O O O O Hf O O O Hf O O O Hf O O Hf O Hf O O O O Hf O O O Hf O O Hf O O Hf Hf Hf O O O Hf O Hf O O O O O Hf Hf Hf Hf O O O Hf Hf O O Hf O O O Hf Hf Hf O Hf O O O O Li Eu Li Eu O O O Li Li Li O Li O", "tags": "00111100000110111001000110100110001110100111110011010100111110001101111012212111111212121221211121122221122121122121221212122111122212221121222111111111111111", "positions_angstrom": [[3.377, 3.662, 5.87], [4.443, 4.417, 6.854], [7.264, 6.667, 9.005], [3.793, 8.101, 16.173], [9.079, 5.739, 15.694], [3.248, 4.572, 15.433], [4.053, 10.207, 8.319], [3.452, 9.07, 7.316], [10.32, 10.194, 5.684], [0.429, 7.787, 6.967], [9.6, 4.135, 7.182], [5.594, 6.996, 13.816], [3.736, 0.62, 9.531], [0.727, 4.237, 5.226], [9.431, 2.497, 13.239], [4.628, 1.933, 10.019], [0.351, 8.034, 11.308], [1.226, 7.245, 8.315], [0.24, 4.218, 8.3], [8.558, 3.865, 13.214], [5.361, 7.169, 6.798], [0.87, 9.965, 8.139], [9.397, 2.346, 5.193], [8.353, 9.286, 10.213], [0.486, 1.298, 10.129], [4.699, 8.564, 6.412], [2.958, 9.451, 15.95], [9.644, 3.925, 5.595], [10.428, 0.563, 8.814], [1.489, 8.944, 12.057], [9.008, 10.423, 9.266], [4.219, 6.012, 6.731], [7.773, 5.666, 7.826], [6.551, 6.678, 5.806], [2.606, 10.116, 12.108], [10.092, 2.151, 14.729], [10.122, 3.88, 9.722], [0.819, 9.331, 6.638], [10.512, 6.623, 11.962], [2.749, 7.837, 8.153], [1.814, 3.294, 6.073], [8.214, 7.95, 9.3], [5.847, 0.273, 15.653], [4.991, 5.488, 13.445], [10.62, 1.133, 17.301], [4.633, 4.301, 14.566], [6.019, 4.172, 6.461], [0.948, 5.666, 8.412], [1.23, 2.231, 11.225], [2.645, 1.597, 8.805], [9.992, 1.498, 7.56], [9.474, 8.949, 11.391], [1.41, 1.772, 5.662], [3.391, 2.932, 9.393], [2.364, 9.515, 6.188], [7.235, 5.285, 6.316], [7.33, 6.337, 17.282], [3.422, 10.068, 10.689], [0.717, 7.846, 9.737], [11.064, 2.119, 16.008], [8.061, 6.996, 15.885], [4.112, 3.984, 8.379], [5.928, 7.349, 8.326], [10.37, 1.303, 5.979], [7.22, 5.797, 10.372], [1.97, 1.134, 12.2], [1.483, 3.366, 7.671], [2.873, 6.985, 16.888], [7.104, 9.89, 11.013], [7.066, 6.926, 14.592], [2.343, 3.324, 10.606], [8.346, 4.826, 5.2], [10.978, 9.08, 17.47], [4.107, 4.782, 21.257], [11.106, -0.468, 21.254], [9.34, 0.826, 19.444], [7.606, 7.31, 21.067], [6.013, 3.474, 19.281], [4.634, 2.855, 13.905], [3.983, 7.129, 18.918], [7.702, 0.93, 17.397], [2.07, 0.871, 19.38], [2.515, 8.687, 18.899], [11.107, 3.308, 22.643], [9.444, 8.495, 19.266], [9.355, 2.015, 23.014], [9.513, 3.409, 19.09], [2.356, 0.645, 21.536], [3.982, 0.55, 17.782], [5.856, 7.267, 23.022], [4.107, 3.307, 22.639], [8.622, 1.252, 12.682], [5.858, 0.644, 21.537], [4.194, 5.282, 17.998], [2.289, 6.16, 19.465], [7.812, 3.605, 17.316], [4.105, 2.056, 21.053], [9.116, 9.896, 17.839], [5.924, 0.93, 19.371], [2.36, 4.455, 23.073], [4.106, -0.471, 21.251], [9.356, 5.9, 21.554], [2.356, 2.014, 23.007], [5.964, 4.542, 15.514], [2.372, 4.971, 17.158], [9.357, 9.711, 23.07], [11.107, 4.784, 21.261], [7.685, 7.367, 19.06], [11.105, 8.564, 22.649], [2.084, -0.219, 17.589], [5.886, 6.44, 19.459], [5.856, 2.014, 23.009], [11.099, 2.06, 21.056], [9.435, 4.88, 17.554], [5.857, 4.454, 23.072], [0.757, 7.568, 18.887], [11.097, 7.311, 21.068], [9.354, 7.268, 23.029], [4.558, 7.626, 14.873], [7.605, 2.058, 21.054], [11.119, 6.021, 17.553], [9.356, 0.648, 21.539], [7.714, 2.258, 18.953], [5.859, 5.896, 21.55], [7.608, 3.307, 22.642], [8.583, 8.446, 16.321], [4.884, 8.388, 17.415], [2.416, 3.332, 18.565], [5.856, -0.182, 17.527], [4.106, 8.563, 22.646], [7.608, 4.783, 21.259], [2.358, 9.71, 23.068], [11.16, 2.323, 19.02], [5.855, 9.71, 23.068], [2.354, 7.268, 23.021], [9.358, 4.456, 23.074], [5.987, 4.556, 17.529], [4.271, 2.268, 18.864], [7.607, 8.562, 22.648], [5.073, 2.74, 17.108], [2.357, 5.897, 21.551], [7.607, -0.47, 21.254], [4.104, 7.308, 21.065], [9.213, 5.996, 19.292], [7.22, 9.157, 18.456], [6.729, 2.052, 15.995], [3.962, 0.973, 14.806], [5.381, 9.331, 11.801], [9.23, 5.006, 11.36], [3.767, 9.995, 13.179], [11.019, 3.586, 16.783], [5.75, 7.666, 12.406], [7.361, 1.221, 11.284], [7.708, 4.778, 14.587], [5.686, 6.064, 11.454], [2.028, 1.493, 15.874], [8.4, 9.927, 12.702], [10.682, 2.989, 12.219]]}, "run_times": ["melt and quench of 2 cells with the learned potential PET-MAD, 64 runs (158 atoms): 2,385 to 8,023 s each on 4 vCPUs (AMD EPYC, Intel Xeon).", "r²SCAN relaxation in VASP, 128 runs (158 atoms): 841 to 3,343 s each on 16 vCPUs (AMD EPYC, Intel Xeon).", "HSE06 single point in VASP, 4 runs (158 atoms): 1,158 to 1,667 s each on 16 vCPUs (AMD EPYC, Intel Xeon)."]}